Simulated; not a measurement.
{"formula": "CaNi3Al2", "space_group": "P6/mmm", "property": "orbital make-up of the electronic states", "method": {"name": "r²SCAN, with Löwdin's projections of the states", "program": "our DFT code", "known_error": "In our tests on 61 crystals, our DFT code and VASP agreed within 0.05 eV on a centre and 1 point on a share nine times in ten, but another choice of orbitals often changes a share by 10 to 60% of itself, and typically moves a centre by 0.1 eV, or by 0.3 for an early metal's d and 0.7 for a metal's p."}, "notes": ["Our DFT code projects the states on free atoms' orbitals, made orthogonal by Löwdin's method, and our own script averages over energy, so counts and shares are approximate.", "A shell's centre is the mean energy of the middle 80% of its filled states, over all its element's atoms, and its marks are the means around their 10% and 90% points. Its count includes its share of the bonds, so a formally empty shell has one too.", "Energies are from the Fermi level, and states are counted down to −12 eV, or −17 for Al 3p. A shell may have gaps between its marks, so its centre is a mean and needn't be a level. Weight in a distant band can pull a mark far out, and the centre too.", "Densities of states are of both spins, and are converged to about 5%, except beside narrow peaks and in dips. Those at the Fermi level are averaged over about 0.1 eV, so beside a steep edge they take in its tail.", "The rest of the states lies in shells that aren't named, such as most elements' outer s, or in no orbital, as between the atoms. Most metals' empty p shells aren't projected on, so their neighbours' counts and shares take in part of that weight.", "The empty d shell of Ca is projected on for the shares, and not for the counts.", "The d shell of Ca is wide enough to take in part of the neighbours' states, so its weight at the Fermi level can be too high."], "values": {"filled_shells": {"Ni 3d": {"electrons_per_atom": 9.0, "centre_eV": -1.89, "lower_mark_eV": -3.2, "upper_mark_eV": -0.9}, "Al 3p": {"electrons_per_atom": 2.5, "centre_eV": -3.27, "lower_mark_eV": -6.4, "upper_mark_eV": -0.7}}, "states_at_the_fermi_level_per_eV_per_atom": 0.29, "mean_states_per_eV_per_atom_in_ranges_from_the_fermi_level": {"−1.5 to 0 eV": 1.22, "−0.3 to 0 eV": 0.42, "0 to 0.3 eV": 0.27, "0 to 1.5 eV": 0.44}, "shares_at_the_fermi_level_percent": {"Ni 3d": 44, "Al 3p": 30, "Ca 3d": 8, "the rest": 18}, "states_at_the_fermi_level_per_eV_per_atom_of_its_element": {"Ca 3d": 0.15, "Ni 3d": 0.25, "Al 3p": 0.27}}, "structure": {"cell": {"a": 5.243, "c": 3.751}, "sites": [["Ca", "1a", 0, 0, 0], ["Ni", "3g", 0.5, 0, 0.5], ["Al", "2c", "1/3", "2/3", 0]], "relaxed_in": "r²SCAN", "starting_structure": "a calculated one from the Alexandria database"}, "ground_state": {"method": "r²SCAN", "program": "our DFT code", "energy_above_hull_meV_per_atom": 22, "magnetic_order": "none"}, "notes_on_the_results": {"notes": ["Within 1.5 eV of the Fermi level the density of states, per eV and atom and averaged over about 0.1 eV, is highest (2.53) at −1.25 eV. It stays above half of that from −2.78 to −0.93 eV, which reaches beyond those 1.5 eV. Within 1.5 eV of the Fermi level it is lowest (0.26) at +0.10 eV."]}, "run_times": {"this_property": ["Our DFT code, r²SCAN single point with density of states, 2 runs (6 atoms, 640 k-points, 4,050-point k-mesh for the density of states): 25 s each on 4 vCPUs (AMD EPYC).", "Of these, the runs added for the analysis of the shells (methods run: r²SCAN) used 1.7 vCPU-minutes.", "Of these, the runs added for the analysis of the Fermi level (methods run: r²SCAN) used 1.7 vCPU-minutes.", "A calculation may also rest on runs that weren't added for it."]}}